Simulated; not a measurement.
{"material": "amorphous SiO₂/largely crystalline HfO₂ with an oxide layer of 75% Sr and 25% Ta", "family": "dipole layers between amorphous silica and largely crystalline hafnia", "design": {"dopant": "Sr", "codopant": "Ta", "share": 25}, "added_cations_1e14_per_cm2": {"Sr": 5.44, "Ta": 1.81}, "method": "Learned potentials made this structure. NEP89 quenched the two films, and PET-MAD relaxed them, and then, with every mass set to 25 u, melted the middle of the stack at 5000 K, held it at 3200 K for 4.5 ps, cooled it to 1400 K in 9 ps and then to 100 K, and relaxed it. r²SCAN at 500 eV (PAW, Γ point, dipole correction) then relaxed it for up to 12 steps, towards 0.12 eV/Å. Atoms tagged 0 stayed where the potentials put them, and those tagged 2 moved as one body. The undoped stacks' and crystalline oxides' values were calculated beforehand in the DFT code, with the same PAW files. A threshold shift is the vacuum step of a blank, which is the same stack with a layer of HfO₂, less this stack's.", "check_against_measurements": "This method missed its check: for six elements, differences between mean shifts were 0.32 V off, where 0.25 was allowed and predicting no change gives 0.44. That supports a large change's direction, and not its size. The other quantities are unchecked. Measured with Sr alone, in other stacks: the most negative of five caps of unknown dose (Kirsch et al., Applied Physics Letters, 2008), whose shifts were 0.25 to 0.6 V in size (Sivasubramani et al., VLSI Symposium 2007).", "limits": "There is no silicon channel, gate metal or fixed charge, and the layer was put at the interface by hand. The potentials have no explicit long-range electrostatics. PET-MAD's energies favour large dipoles more than r²SCAN's do, so it probably exaggerates differences between layers. The slab's free faces can set its gap. The melt's height is fixed by an assumed volume for each oxide, which the added thickness mostly repeats.", "note": "This is one small glass. Its step scatters from glass to glass by 0.6 to 1.2 V, depending on the layer, so only the mean of many is a prediction. A state's shares are as the DFT code divides it among the atoms, and another division would give other shares.", "zero_of_the_shifts": "The blank only adds HfO₂ to HfO₂, which should shift nothing, yet its vacuum step lies 0.26 ± 0.05 V from that of the stack with no layer, for an unknown cause. So the zero of these shifts is unsure by about that much, and those from the blank were mostly more negative than the measured ones.", "threshold_shift_of_all_cells_V": {"mean": -0.908, "standard_error": 0.078, "cells": 128, "mean_from_the_stack_with_no_layer": -0.643}, "r2SCAN": {"vacuum_step_hafnia_less_silica_eV": -1.054, "slab_gap_eV": 4.107, "highest_filled_state_shares": {"O": 0.96, "Si": 0.0, "Hf": 0.04, "Ta": 0.0, "Sr": 0.0}, "lowest_empty_state_shares": {"O": 0.45, "Si": 0.01, "Hf": 0.2, "Ta": 0.27, "Sr": 0.06}, "threshold_shift_V": -0.59, "largest_force_left_eV_per_angstrom": 0.094, "dopants": {"Sr": {"effective_coordination_number": 4.94, "oxygen_bond_angstrom": 2.523, "share_of_its_oxygens_on_Si": 0.25, "share_of_its_oxygens_on_Hf": 0.71}, "Ta": {"effective_coordination_number": 4.87, "oxygen_bond_angstrom": 1.94, "share_of_its_oxygens_on_Si": 0.18, "share_of_its_oxygens_on_Hf": 0.73}}, "Si_O_Si_bridges": 44, "oxygens_on_one_Si": 8, "O_O_bonds": 0}, "structure_from_the_learned_potentials": {"cell_angstrom": [10.5, 10.5, 29.0], "elements": "O Si Si O O Si Si O O Si O O Si O O O O O Si O O O O O O O O O Si O O Si O O O Si Si O O O Si O O O Si O O Si O O Si Si Si O Si O O O O Si O O Si Si Si O Si Si O O O O O O Hf O Hf Hf O O O O Hf Hf O Hf O O O O O O Hf Hf O O Hf Hf O O Hf O O Hf Hf O O O O Hf Hf O O Hf O O Hf O O O O O Hf O O Hf O Hf O Hf O O O O Hf O O O Hf O O O O Hf O Ta O O Sr O Ta Sr O Sr O O Sr O O Sr O Sr O", "tags": "0111010000010110100011110101010100000000111101111010001110010101110110011122112221212211122212112211221222211112112111221212121112222212112211211111111111111111111", "positions_angstrom": [[0.079, 10.281, 7.521], [8.393, 3.339, 12.792], [7.795, 5.178, 10.725], [1.435, 3.503, 9.661], [1.404, 2.57, 7.317], [6.593, 3.466, 8.874], [5.028, 10.358, 6.885], [2.867, 2.865, 5.207], [10.083, 4.404, 7.541], [9.795, 4.608, 5.929], [2.537, 8.238, 8.29], [7.875, 3.83, 9.81], [1.362, 2.436, 5.696], [9.604, 7.903, 11.541], [5.143, 10.303, 10.889], [9.0, 10.304, 5.362], [8.164, 6.565, 9.966], [5.268, 10.115, 8.464], [1.043, 3.939, 8.117], [8.203, 4.44, 5.578], [8.788, 9.115, 9.171], [6.186, 5.463, 11.193], [1.39, 1.584, 11.324], [0.926, 9.034, 10.061], [4.459, 1.349, 6.582], [10.348, 10.258, 12.155], [0.972, 0.906, 5.305], [5.428, 7.641, 9.799], [0.024, 10.211, 5.884], [3.255, 3.421, 11.578], [4.045, 9.175, 6.352], [4.916, 0.806, 9.611], [6.815, 3.069, 7.361], [0.403, 8.743, 5.362], [2.076, 5.134, 7.722], [9.358, 0.05, 8.573], [3.682, 5.298, 7.944], [0.218, 3.483, 5.169], [10.279, 6.094, 5.48], [7.656, 1.917, 5.242], [5.36, 6.025, 9.865], [1.468, 8.133, 12.625], [8.668, 4.792, 12.019], [7.024, 7.2, 18.213], [0.621, 7.326, 6.102], [3.824, 5.549, 9.594], [6.918, 2.726, 12.698], [5.644, 8.749, 11.007], [7.247, 8.814, 11.225], [2.228, 7.192, 5.892], [0.426, 8.829, 11.593], [4.264, 2.882, 6.053], [7.805, 0.562, 6.107], [8.265, 0.832, 7.652], [10.341, 1.179, 11.34], [5.857, 2.156, 9.532], [6.03, 5.036, 8.739], [6.435, 10.212, 6.103], [4.238, 3.925, 7.31], [2.333, 7.64, 13.943], [4.31, 6.599, 7.191], [1.073, 6.491, 9.942], [3.308, 7.849, 6.901], [2.479, 2.489, 10.538], [1.158, 7.742, 8.998], [9.739, 0.992, 9.836], [7.058, 3.302, 5.79], [8.462, 8.112, 10.412], [3.263, 6.38, 13.519], [5.545, 3.432, 5.174], [0.199, 7.421, 7.687], [9.456, 2.233, 12.177], [1.916, 6.753, 20.024], [4.185, 0.159, 20.222], [4.198, 3.703, 22.305], [0.316, 3.706, 23.78], [9.035, 7.752, 18.186], [5.199, 9.099, 19.452], [5.613, 5.458, 21.822], [3.084, 5.453, 22.017], [2.758, 0.202, 23.828], [0.488, 4.059, 15.893], [6.861, 1.952, 23.406], [3.498, 5.511, 19.28], [8.335, 5.454, 22.018], [6.862, 8.952, 23.406], [9.514, 7.33, 16.318], [6.165, 6.242, 14.564], [7.333, 4.516, 16.759], [8.007, 7.202, 23.83], [5.567, 3.706, 23.778], [5.61, 1.956, 21.82], [3.68, 9.309, 16.705], [1.613, 8.951, 23.407], [5.332, 9.785, 17.573], [6.236, 9.19, 14.526], [1.612, 5.452, 23.408], [4.199, 7.204, 22.307], [4.633, 7.47, 16.169], [1.642, 3.726, 19.424], [1.612, 1.952, 23.406], [0.316, 0.206, 23.779], [7.348, 1.804, 16.47], [9.449, 3.703, 22.306], [9.448, 7.205, 22.306], [0.316, 7.208, 23.782], [0.362, 1.957, 21.822], [4.549, 2.194, 17.883], [9.865, 2.05, 17.943], [0.595, 5.949, 16.496], [0.399, 5.37, 19.733], [3.085, 8.952, 22.018], [9.699, 1.19, 15.188], [9.322, 2.852, 16.033], [8.008, 0.202, 23.828], [9.593, 3.779, 20.247], [8.168, 0.833, 18.591], [6.906, 2.705, 18.924], [2.757, 7.2, 23.83], [3.084, 1.955, 22.017], [9.422, 7.004, 20.158], [8.334, 8.954, 22.018], [6.178, 6.237, 16.693], [2.758, 3.702, 23.831], [4.59, 7.105, 20.051], [9.448, 0.204, 22.304], [1.538, 0.409, 19.608], [5.242, 1.882, 19.738], [3.233, 8.769, 18.585], [4.197, 0.204, 22.305], [5.566, 0.207, 23.778], [0.363, 5.458, 21.823], [8.334, 1.954, 22.016], [5.566, 7.206, 23.781], [1.591, 8.916, 19.78], [0.362, 8.956, 21.822], [0.466, 8.514, 18.293], [9.392, 0.59, 20.137], [6.863, 5.452, 23.407], [5.613, 8.956, 21.823], [6.603, 0.173, 19.66], [4.366, 3.769, 20.178], [8.008, 3.702, 23.83], [0.425, 2.034, 19.723], [3.359, 8.818, 14.468], [5.147, 7.805, 14.193], [9.838, 5.625, 18.073], [1.337, 7.346, 15.162], [5.045, 4.211, 13.196], [2.199, 5.63, 17.671], [6.012, 3.095, 16.945], [7.271, 5.083, 19.751], [8.588, 9.673, 17.66], [1.696, 5.328, 11.694], [4.974, 8.062, 12.282], [8.695, 3.632, 14.327], [0.185, 9.705, 16.087], [3.419, 1.457, 9.665], [4.926, 3.276, 15.466], [2.499, 2.651, 16.734], [5.048, 5.052, 17.855], [7.521, 0.67, 14.127], [2.414, 0.246, 16.404]]}, "structure_after_r2SCAN": {"cell_angstrom": [10.5, 10.5, 29.0], "elements": "O Si Si O O Si Si O O Si O O Si O O O O O Si O O O O O O O O O Si O O Si O O O Si Si O O O Si O O O Si O O Si O O Si Si Si O Si O O O O Si O O Si Si Si O Si Si O O O O O O Hf O Hf Hf O O O O Hf Hf O Hf O O O O O O Hf Hf O O Hf Hf O O Hf O O Hf Hf O O O O Hf Hf O O Hf O O Hf O O O O O Hf O O Hf O Hf O Hf O O O O Hf O O O Hf O O O O Hf O Ta O O Sr O Ta Sr O Sr O O Sr O O Sr O Sr O", "tags": "0111010000010110100011110101010100000000111101111010001110010101110110011122112221212211122212112211221222211112112111221212121112222212112211211111111111111111111", "positions_angstrom": [[0.079, 10.281, 7.521], [8.393, 3.31, 12.733], [7.793, 5.178, 10.704], [1.41, 3.478, 9.654], [1.404, 2.57, 7.317], [6.592, 3.452, 8.876], [5.028, 10.358, 6.885], [2.867, 2.865, 5.207], [10.083, 4.404, 7.541], [9.795, 4.608, 5.929], [2.537, 8.238, 8.29], [7.882, 3.828, 9.788], [1.362, 2.436, 5.696], [9.555, 7.901, 11.518], [5.088, 10.268, 10.882], [9.0, 10.304, 5.362], [8.143, 6.563, 9.93], [5.268, 10.115, 8.464], [1.043, 3.939, 8.117], [8.203, 4.44, 5.578], [8.779, 9.119, 9.156], [6.184, 5.445, 11.174], [1.418, 1.498, 11.275], [0.922, 9.007, 10.077], [4.459, 1.349, 6.582], [10.301, 10.26, 12.135], [0.972, 0.906, 5.305], [5.414, 7.617, 9.746], [0.024, 10.211, 5.884], [3.22, 3.384, 11.556], [4.045, 9.175, 6.352], [4.911, 0.792, 9.609], [6.815, 3.069, 7.361], [0.403, 8.743, 5.362], [2.076, 5.134, 7.722], [9.358, 0.05, 8.573], [3.682, 5.298, 7.944], [0.218, 3.483, 5.169], [10.279, 6.094, 5.48], [7.656, 1.917, 5.242], [5.356, 6.004, 9.852], [1.338, 8.137, 12.705], [8.671, 4.788, 11.986], [6.858, 6.895, 18.027], [0.621, 7.326, 6.102], [3.822, 5.524, 9.588], [6.948, 2.65, 12.55], [5.594, 8.707, 10.974], [7.197, 8.804, 11.179], [2.228, 7.192, 5.892], [0.375, 8.824, 11.598], [4.264, 2.882, 6.053], [7.805, 0.562, 6.107], [8.265, 0.832, 7.652], [10.349, 1.175, 11.324], [5.864, 2.135, 9.532], [6.026, 5.02, 8.726], [6.435, 10.212, 6.103], [4.238, 3.925, 7.31], [2.294, 7.625, 13.944], [4.31, 6.599, 7.191], [1.078, 6.472, 9.942], [3.308, 7.849, 6.901], [2.466, 2.455, 10.504], [1.162, 7.728, 9.005], [9.73, 0.999, 9.827], [7.058, 3.302, 5.79], [8.424, 8.11, 10.384], [3.07, 6.289, 13.478], [5.545, 3.432, 5.174], [0.199, 7.421, 7.687], [9.566, 2.317, 12.139], [1.612, 6.498, 19.898], [3.869, -0.029, 20.155], [3.87, 3.502, 22.239], [-0.012, 3.504, 23.713], [8.822, 7.54, 18.024], [4.849, 8.903, 19.351], [5.286, 5.256, 21.756], [2.756, 5.251, 21.951], [2.43, 0.0, 23.761], [0.323, 3.939, 15.824], [6.534, 1.75, 23.339], [3.182, 5.285, 19.178], [8.007, 5.252, 21.951], [6.535, 8.75, 23.339], [9.427, 7.198, 16.156], [6.051, 6.023, 14.429], [7.197, 4.219, 16.63], [7.679, 7.0, 23.763], [5.239, 3.504, 23.711], [5.283, 1.754, 21.754], [3.288, 8.966, 16.617], [1.285, 8.749, 23.34], [4.942, 9.503, 17.454], [6.373, 8.943, 14.43], [1.284, 5.25, 23.341], [3.871, 7.002, 22.24], [4.544, 7.268, 16.028], [1.337, 3.593, 19.347], [1.284, 1.751, 23.339], [-0.011, 0.004, 23.712], [7.089, 1.572, 16.466], [9.122, 3.501, 22.239], [9.121, 7.003, 22.239], [-0.012, 7.006, 23.715], [0.034, 1.755, 21.755], [4.256, 1.986, 17.791], [9.584, 1.894, 17.875], [0.513, 5.839, 16.392], [0.042, 5.165, 19.697], [2.757, 8.75, 21.951], [9.425, 1.185, 15.137], [9.065, 2.846, 16.027], [7.68, 0.0, 23.762], [9.265, 3.58, 20.171], [7.869, 0.638, 18.491], [6.594, 2.516, 18.87], [2.429, 6.998, 23.764], [2.756, 1.753, 21.95], [9.098, 6.787, 20.047], [8.006, 8.752, 21.951], [6.0, 5.942, 16.552], [2.43, 3.5, 23.764], [4.332, 6.863, 19.922], [9.12, 0.002, 22.238], [1.226, 0.218, 19.582], [4.928, 1.68, 19.663], [2.897, 8.554, 18.563], [3.87, 0.002, 22.238], [5.238, 0.006, 23.712], [0.036, 5.256, 21.756], [8.007, 1.752, 21.949], [5.238, 7.005, 23.714], [1.274, 8.734, 19.75], [0.035, 8.755, 21.755], [0.185, 8.385, 18.238], [9.075, 0.428, 20.056], [6.535, 5.25, 23.34], [5.285, 8.754, 21.756], [6.27, -0.03, 19.497], [4.068, 3.564, 20.103], [7.68, 3.5, 23.763], [0.126, 1.852, 19.648], [3.414, 8.765, 14.34], [5.156, 7.68, 14.123], [9.745, 5.49, 17.91], [1.469, 7.474, 15.34], [5.029, 4.065, 13.119], [2.164, 5.482, 17.455], [5.75, 2.876, 16.905], [6.844, 4.939, 19.724], [8.31, 9.466, 17.579], [1.576, 5.242, 11.71], [4.91, 7.965, 12.212], [8.57, 3.644, 14.274], [-0.134, 9.625, 16.003], [3.422, 1.456, 9.616], [4.756, 3.0, 15.335], [2.315, 2.386, 16.435], [4.899, 4.758, 17.738], [7.264, 0.646, 14.131], [2.15, -0.002, 16.281]]}, "run_times": ["melt and quench of 2 cells with the learned potential PET-MAD, 64 runs (163 atoms): 2,571 to 5,003 s each on 4 vCPUs (AMD EPYC, Intel Xeon).", "r²SCAN relaxation, 128 runs (163 atoms): 130 to 856 s each on 16 vCPUs (AMD EPYC, Intel Xeon).", "HSE06 single point, 4 runs (163 atoms): 419 to 709 s each on 16 vCPUs (AMD EPYC, Intel Xeon)."]}